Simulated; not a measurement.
{"formula": "FeC6O4Cl2·3H2O", "space_group": "C2/c", "property": "relaxed structure and formation energy", "method": {"name": "r²SCAN+U+rVV10 (U = 2.5 eV on Fe)", "program": "dft", "known_error": "On molecular and organic crystals with hydrogen in our tests, none with a Hubbard U, it put 14 formation energies 0.1 eV per atom below their measured enthalpies, and made volumes 5% too small, on average. Its competing phases and elements may have used one too. Put on one zero, their energies agreed within 0.13 meV per atom in nine of ten, but about one magnetic run in fifty ended in another state."}, "notes": ["The hull is built from a list of measured and predicted phases of these elements, in the same method. Most of those were relaxed by a learned potential and then loosely by DFT, which in a few left the potential's cell as it was.", "The energies of the metals with a U, and of O₂, F₂ and Cl₂, each have a shift that is fitted to measured formation enthalpies.", "The formation energy leaves out zero-point energy, which matters with so much hydrogen.", "A label such as H1 counts that element's sites, in the structure's order.", "Our list of phases has no other structure of this formula, so none was compared.", "In our tests on oxides, the gap in r²SCAN with a U missed measured ones by 0.5 eV on average, and was about as often too wide as too narrow.", "r²SCAN+U+rVV10 can choose the wrong magnetic order, or give one to a crystal that really has none."], "caution": "Some of these results are doubtful; see the notes after them.", "values": {"formation_energy_eV_per_atom": -0.811, "energy_above_hull_meV_per_atom": 200, "band_gap_eV": 0.74, "gap_is_direct": false, "least_direct_gap_eV": 0.81, "density_g_per_cm3": 2.28, "volume_Å3_per_atom": 10.48, "magnetic_order": "ferromagnetic", "kind_of_order_is_decided_in_this_method": false, "net_moment_μB_per_formula_unit": 4.0, "dimensions_of_bonding": 1, "is_polar": false, "nearest_neighbours_Å": {"H–O": 0.97, "C–O": 1.26, "C–C": 1.39, "C–Cl": 1.73, "Fe–O": 2.08}, "neighbours": {"Fe": "6 O (2 at 2.08, 2 at 2.11 and 2 at 2.15 Å) [FeO₆ octahedron, angles 75 to 103°]", "H1, H2 and H3": "1 O at 0.97 to 0.98 Å, facing 1 O at 1.77 to 1.99 Å (O–H···O 143 to 168°)", "C1": "2 C at 1.39 and 1.40 Å (120° apart) and 1 Cl at 1.73 Å", "C2 and C3": "1 O at 1.26 Å and 2 C at 1.39 to 1.52 Å", "O1": "2 H at 0.98 Å (108° apart)", "O2 and O3": "1 C at 1.26 Å and 1 Fe at 2.11 to 2.15 Å (C–O–Fe 117 to 118°)", "O4": "2 H at 0.97 and 0.98 Å (113° apart) and 1 Fe at 2.08 Å", "Cl": "1 C at 1.73 Å"}, "lowest_mixture_of_other_formulas": [{"formula": "FeCl2·4H2O", "space_group": "P2_1/c", "share_of_atoms": 0.341, "formation_energy_eV_per_atom": -1.133, "structure_is_from": "the Materials Project"}, {"formula": "CO2", "space_group": "Pa-3", "share_of_atoms": 0.273, "formation_energy_eV_per_atom": -1.419, "structure_is_from": "the Materials Project"}, {"formula": "FeCl2·2H2O", "space_group": "C2/m", "share_of_atoms": 0.204, "formation_energy_eV_per_atom": -1.159, "structure_is_from": "the Materials Project"}, {"formula": "C", "share_of_atoms": 0.182}], "energy_above_that_mixture_meV_per_atom": 200}, "measured": ["Measured at an unlisted temperature: a = 4.920 Å, b = 14.255 Å, c = 14.011 Å and β = 94.98° (Abrahams et al., Journal of the Chemical Society, Dalton Transactions, 2000; COD 7009359). The relaxed volume is 5.8% smaller. In the measured cell, the relaxed fractional coordinates put every atom but H within 0.15 Å of its measured place, and every H within 0.33 Å. A measured place of H is often rough, above all where it was found with X-rays, which hardly see H and put it too near the atom that it is bonded to.", "Measured: volume 11.12 Å³/atom (293 K, diffraction)."], "structure": {"cell": {"a": 4.81, "b": 14.031, "c": 13.687, "beta": 93.44}, "sites": [["Fe", "4e", 0, 0.1142, 0.25], ["H", "8f", 0.1235, 0.1972, 0.7911], ["H", "8f", 0.1082, 0.4823, 0.8459], ["H", "8f", 0.183, 0.0608, 0.6974], ["C", "8f", 0.0337, 0.3212, 0.4826], ["C", "8f", 0.0581, 0.2459, 0.4167], ["C", "8f", 0.2046, 0.3251, 0.5683], ["O", "4e", 0, 0.8436, 0.25], ["O", "8f", 0.1064, 0.2298, 0.1565], ["O", "8f", 0.1797, 0.3831, 0.6378], ["O", "8f", 0.2138, 0.0064, 0.1818], ["Cl", "8f", 0.2271, 0.4042, 0.0395]], "relaxed_in": "r²SCAN+U+rVV10 (U = 2.5 eV on Fe)", "before_relaxation": {"source": "a measured one from the Crystallography Open Database", "space_group": "C2/c", "cell": {"a": 4.92, "b": 14.255, "c": 14.011, "beta": 94.98}, "sites": [["Fe", "4e", 0, 0.1218, 0.25], ["H", "8f", 0.112, 0.18, 0.779], ["H", "8f", 0.146, 0.469, 0.834], ["H", "8f", 0.182, 0.038, 0.697], ["C", "8f", 0.0369, 0.3204, 0.4831], ["C", "8f", 0.0596, 0.2483, 0.417], ["C", "8f", 0.2063, 0.3223, 0.5684], ["O", "4e", 0, 0.8515, 0.25], ["O", "8f", 0.1003, 0.235, 0.1569], ["O", "8f", 0.1838, 0.378, 0.6369], ["O", "8f", 0.2139, 0.0159, 0.1851], ["Cl", "8f", 0.2191, 0.4024, 0.0371]]}}, "notes_on_the_results": {"notes": ["DFT reaches this structure both by itself and after a learned potential has taken the relaxation's first steps. No distortion of lower symmetry was looked for, except any that an order of spins or orbitals brings, so the crystal may be unstable against one.", "Its volume ends 6% smaller than in the measured structure from which it began. The calculation leaves out thermal and zero-point expansion.", "The strongest bonds, judged by their lengths, form chains and separate H₂O groups, and the shortest contact between those is H–O at 1.77 Å. Between atoms other than H it is O–O at 2.69 Å.", "The formation energy is relative to Fe's fitted energy, H₂ molecules, graphite, O₂'s fitted energy and Cl₂'s fitted energy.", "The magnetic order is undecided, since the lowest states are too close to rank with confidence.", "Occupations of the d shells' natural orbitals, out of 1 for each spin, with U = 2.5 eV on Fe: Fe, majority 1.00 × 3, 0.99 × 2 and minority 0.93, 0.11, 0.08, 0.04, 0.03.", "The electrons with a U may settle in several states, and this is the lowest that a search found in this cell.", "The band gap is indirect, from the zone-boundary point k = (0.5, 0.5, −0.5) to the zone-boundary point k = (0, 1, 0). Both edges of the gap belong to the minority spin. The least direct gap within one spin lies at a point near k = (0.31, 1, 0.4). Here k is in the reciprocal axes of the conventional cell."]}, "run_times": {"relaxation_and_ground_state": ["The learned potential PET-OMat, first guess at the structure, which DFT may not use (44 atoms): 12 s on 4 vCPUs (Intel Xeon).", "r²SCAN+U+rVV10 single point, 22 runs: from 8 s (44 atoms, 12 k-points, spin-polarised, light settings) to 43 s (44 atoms, 96 k-points, spin-polarised) on 16 vCPUs, summing to 9.4 min.", "r²SCAN+U+rVV10 search for the lowest filling of the orbitals, 2 runs (44 atoms, 9 k-points, spin-polarised, light settings): 24 s to 5.0 min each on 16 vCPUs (AMD EPYC).", "r²SCAN+U+rVV10 search for the lowest filling of the orbitals (44 atoms, 5 k-points, spin-polarised, light settings): 1.8 min on 4 vCPUs (AMD EPYC).", "r²SCAN+U+rVV10 relaxation, 5 runs (spin-polarised): from 20 s (44 atoms, 48 k-points, 2 steps) to 90 s (88 atoms, 48 k-points, 2 steps) on 16 vCPUs (AMD EPYC), summing to 5.2 min.", "r²SCAN+U+rVV10 single point with band energies, 3 runs (44 atoms, 96 k-points, spin-polarised): from 31 s (bands at 15 k-points) to 62 s (bands at 98 k-points) on 16 vCPUs (AMD EPYC), summing to 2.2 min.", "Together these used 6.1 vCPU-hours."]}}